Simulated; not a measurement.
{"formula": "Bi2MnRuO8", "space_group": "Cmmm", "property": "Bader charges", "method": {"name": "r²SCAN+U (U = 1.7 eV on Mn), with Bader's analysis of the density", "program": "our DFT code", "known_error": "In our tests on over 100 crystals, our DFT code's and VASP's mean charges of an element differed by 0.01 e in the median, and by about 0.3 e at most, in perchlorates, where our DFT code's match a calculation with all the electrons."}, "notes": ["Sites are numbered by element in the order of the structure's list, and are given only where an element's atoms differ by 0.05 e or more.", "A Bader charge is not an oxidation state: in a salt it's usually smaller, and in an alloy it also counts how the atoms share the space.", "Our own script averages the atoms' charges, and gives any maximum of the density on a bond between two like atoms of a non-metal or metalloid to those atoms.", "Electrons between the atoms, as in an electride, count as an atom's unless the density has a maximum there.", "The values leave out spin–orbit coupling.", "The remaining notes are on the crystal's structure and ground state.", "The magnetic orders were compared without spin–orbit coupling, which is strong on Ru, and can change which is lowest.", "r²SCAN+U can choose the wrong magnetic order, or give one to a crystal that really has none."], "caution": "The crystal's structure or ground state is in some doubt; see the notes after the results.", "structure": {"cell": {"a": 6.654, "b": 6.71, "c": 6.709}, "sites": [["Bi", "4k", 0, 0, 0.2491], ["Mn", "2b", 0.5, 0, 0], ["Ru", "2c", 0.5, 0, 0.5], ["O", "4g", 0.2081, 0, 0], ["O", "4h", 0.2103, 0, 0.5], ["O", "8n", 0, 0.3193, 0.2618]], "relaxed_in": "r²SCAN+U (U = 1.7 eV on Mn)", "starting_structure": "a calculated one from the Alexandria database"}, "values": {"mean_charges_e": {"Bi": 2.41, "Mn": 1.82, "Ru": 1.99, "O": -1.08}, "charges_of_unlike_sites_e": {"O1": -1.13, "O2": -1.06, "O3": -1.06}, "mean_basin_volumes_Å3": {"Bi": 13.9, "Mn": 8.8, "Ru": 10.8, "O": 12.8}}, "ground_state": {"method": "r²SCAN+U", "program": "our DFT code", "energy_above_hull_meV_per_atom": 141, "magnetic_order": "antiferromagnetic", "kind_of_order_is_decided_in_this_method": false}, "notes_on_the_results": {"notes": ["The remaining notes are on the crystal's structure and ground state.", "The crystal comes out as a metal with its U, which suits insulators: a U favours moments, and an order of charges or orbitals that would open a gap can be missed."]}, "run_times": {"this_property": ["Our DFT code, r²SCAN+U single point with Bader charges (24 atoms, 288 k-points, spin-polarised): 48 s on 16 vCPUs (AMD EPYC)."]}}